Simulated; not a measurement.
{"material": "amorphous Ga₁₀Te₉₀", "family": "selector and phase-change alloys", "design": {"base": "Te", "second": "Ga", "second_percent": 10, "third": null, "third_percent": 0, "fourth": null, "fourth_percent": 0}, "nominal_atomic_percent": {"Ga": 10.0, "Te": 90.0}, "method": "One cell of this glass. A learned potential (a NEP) made a melt of about 100 atoms at 1400 K. The DFT code then cooled it on r²SCAN+rVV10's own forces, from 1200 to 300 K at 14 K/ps under 0.3 GPa, at Γ, with large-core PAW datasets, a cutoff of 300 eV, a smearing of 0.15 eV, steps of 12 fs and a loose convergence of the electrons. It then relaxed the atoms and the volume at 0 K, with its usual datasets. One cell's values scatter about the glass's. The load was chosen to bring six trial glasses near their measured densities when a learned potential cooled them. So fast a quench leaves more disorder than a real glass has, and the composition may really crystallise or unmix. The DFT code calculated the cells in r²SCAN+rVV10 at Γ, without spin. A cell counts as relaxed if no force is over 0.15 eV/Å. A learned potential proposes how the ions follow a strain or a field, and directions in which it slides are pinned. That can leave one cell's modulus a fifth too high. The moduli are Voigt's averages, an upper bound. Neighbours are counted within 0.4 Å of the sum of their covalent radii but not across four-membered rings, and their means are over the atoms. The mean bond length averages each kind of bond's median. The formation energy is from the elements' crystals, in the same build and at the same cutoff but on their own k-meshes, with no correction. The electrons' responses are plain r²SCAN's. ε∞ and the Born charges are by perturbation theory, on a shifted 2×2×2 mesh. The spectrum is the DFT code's, of independent electrons on a 2×2×2 mesh, with the empty bands raised by HSE06's shift. Tauc's line is fitted where α is 100,000 to 400,000 per cm. The index is at 1550 nm, from that spectrum alone. The index leaves out the defects' absorption, below the Tauc gap or under 0.25 eV in r²SCAN. From that cut up to the foot of the range of Tauc's fit, or to 0.2 eV above the cut if that is higher, ε₂ is capped by a curve of Tauc's form, (1 − cut/E)², which is scaled to meet the spectrum there, so that ε₂ falls to zero with no step. That shape is a choice. The cut, and the share of ε₂ that the cap keeps, are the whole glass's. A nearly gapless cell's index can be a fifth from the others'. The gap between a cell's HSE06 levels is left out where its gap at Γ in r²SCAN+rVV10 is under 0.25 eV, as such a cell may have a lower state with spin.", "check_against_measurements": "None of these values has been checked against measurements.", "atoms_in_the_cell": {"Ga": 10, "Te": 90}, "density_g_per_cm3": 5.674, "youngs_modulus_gpa": null, "mean_coordination": 2.5, "mean_bond_length_angstrom": 2.781, "formation_energy_ev_per_atom": 0.016, "refractive_index": 4.616, "tauc_gap_ev": 0.648, "bulk_modulus_gpa": null, "shear_modulus_gpa": null, "hse06_gap_between_levels_at_gamma_ev": null, "failures": ["It gave no response to a field. Its gap in r²SCAN is under 0.25 eV, at Γ or on a 2×2×2 mesh, which is too narrow for a response to a field."], "structure_relaxed_by_dft": {"cubic_cell_side_angstrom": 15.276, "positions_angstrom": {"Ga": [[11.021, 10.695, 15.058], [2.998, 9.251, 15.141], [4.921, 8.902, 2.581], [14.521, 10.415, 0.233], [7.718, 11.992, 3.593], [12.985, 13.518, 2.276], [13.603, 7.228, 6.141], [9.667, 6.937, 6.169], [13.906, 13.935, 13.736], [6.448, 9.032, 6.14]], "Te": [[8.02, 3.342, 6.184], [12.106, 10.786, 7.79], [9.895, 5.161, 14.273], [2.044, 13.64, 5.827], [5.041, 11.164, 6.641], [2.065, 9.594, 5.828], [14.11, 5.25, 2.777], [9.894, 8.994, 11.687], [13.855, 0.899, 5.075], [8.496, 8.683, 7.705], [1.786, 7.952, 9.489], [3.646, 6.265, 12.064], [2.508, 1.471, 4.646], [12.722, 12.21, 12.076], [5.58, 13.467, 4.005], [11.518, 13.975, 4.479], [6.856, 5.877, 8.541], [1.598, 2.607, 2.004], [4.343, 10.492, 9.251], [0.311, 14.048, 2.201], [11.053, 5.366, 3.184], [2.485, 1.01, 15.261], [5.343, 0.545, 0.691], [5.063, 13.027, 10.14], [9.625, 14.497, 8.034], [12.348, 15.071, 0.232], [4.911, 6.889, 6.343], [9.853, 11.726, 4.999], [7.284, 9.294, 3.622], [12.055, 7.404, 0.281], [12.694, 3.716, 10.653], [12.286, 3.173, 6.21], [7.014, 1.652, 8.651], [5.095, 3.697, 8.832], [12.97, 9.426, 13.557], [10.697, 5.145, 7.815], [15.245, 2.997, 13.74], [7.016, 0.642, 4.409], [3.543, 3.813, 13.383], [10.705, 2.726, 1.95], [0.56, 4.027, 10.646], [1.006, 11.734, 7.748], [3.245, 7.552, 4.084], [9.482, 12.121, 9.455], [15.259, 5.651, 14.742], [11.537, 0.768, 9.264], [12.602, 2.47, 13.139], [14.881, 0.183, 11.812], [6.755, 6.332, 11.399], [0.476, 2.325, 8.137], [8.278, 15.25, 0.961], [0.719, 6.794, 12.226], [5.079, 14.13, 13.835], [0.636, 11.43, 11.913], [0.828, 8.496, 1.03], [9.588, 8.676, 0.526], [4.07, 3.782, 4.955], [10.042, 1.647, 5.318], [11.513, 7.945, 4.615], [14.609, 9.431, 9.185], [9.219, 1.197, 12.966], [12.614, 10.951, 1.966], [0.666, 12.515, 14.716], [7.794, 3.385, 13.889], [3.306, 1.859, 11.269], [12.814, 7.051, 8.612], [5.312, 3.831, 2.537], [14.764, 9.17, 4.904], [13.785, 12.305, 6.314], [1.472, 11.858, 3.602], [3.716, 10.469, 12.973], [8.494, 12.509, 1.127], [1.442, 5.396, 8.313], [2.9, 0.935, 7.597], [7.056, 9.044, 11.534], [5.755, 0.658, 11.795], [14.102, 14.912, 7.598], [7.546, 12.542, 11.437], [4.063, 11.225, 1.521], [13.511, 2.578, 1.868], [1.856, 13.875, 11.345], [6.042, 10.758, 14.658], [14.967, 5.052, 5.431], [4.998, 7.487, 0.313], [10.284, 12.583, 13.42], [5.946, 14.884, 6.791], [9.791, 2.624, 10.616], [3.326, 5.18, 1.11], [8.341, 5.572, 4.268], [10.418, 6.329, 11.74]]}}, "notes_on_the_results": {"why_null": "Values of hse06_gap_between_levels_at_gamma_ev that aren't known to be sound are left out. Values of youngs_modulus_gpa, bulk_modulus_gpa and shear_modulus_gpa that aren't known to be sound are left out."}, "run_times": ["melt and quench on a learned NEP in LAMMPS, and an anneal on PET-MAD-S 1.6, of which only 4 hot melts are used here, 6 runs (100 atoms): 958 to 1,238 s each on 4 vCPUs (AMD EPYC).", "r²SCAN+rVV10 dynamics in the DFT code, for one of a quench's four stages, 16 runs (100 atoms): 168 to 232 s each on one H100.", "r²SCAN+rVV10 relaxation, 4 runs (100 atoms): 224 to 463 s each on 8 vCPUs (Intel Xeon).", "r²SCAN optical spectrum and HSE06 levels in the DFT code, 4 runs (100 atoms): 181 to 271 s each on 16 vCPUs (AMD EPYC, Intel Xeon).", "r²SCAN+rVV10 elastic constants in the DFT code, with the ions' moves proposed by the learned potential PET-MAD-S 1.6, 4 runs (100 atoms): 225 to 455 s each on 16 vCPUs (AMD EPYC, Intel Xeon).", "r²SCAN response to a field in the DFT code (100 atoms): 43 s on one H100.", "r²SCAN+rVV10 force constants in the DFT code, along moves proposed by the learned potential PET-MAD-S 1.6 (100 atoms): 131 s on 16 vCPUs (AMD EPYC)."]}